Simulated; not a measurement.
{"formula": "CdZnTe2", "space_group": "P-4m2", "property": "phonon-limited carrier mobility", "of": {"carriers": "holes"}, "method": {"name": "Iterated Boltzmann equation with all phonons and electron–phonon matrix elements in PBEsol at the structure given, dipoles and quadrupoles included, on bands that our own script fitted to HSE06's, with spin–orbit coupling in the bands but not in the permittivities", "program": "ABINIT 10.8.3, and our DFT code for HSE06's bands", "known_error": "It leaves out defects, dopants and two-phonon scattering, and in our tests on ten mobilities it gave 0.7 to 3.2 times the measured value, and typically 1.7 times."}, "notes": ["The mobility is the ordered model's. Order can split the bands' edges, and scattering by disorder is left out, so the disordered alloy's may be several times lower.", "The conductivity mass is the harmonic mean over three axes.", "Values without an axis are means over directions.", "The acoustic phonons' share is that of the resistivity's mean over directions, on the coarser mesh of wavevectors.", "The remaining notes are on the crystal's structure and ground state.", "The gap in r²SCAN+rVV10 is typically 20 to 30% too narrow, by our tests.", "With spin–orbit coupling a gap in r²SCAN+rVV10 is usually too narrow, so it needn't be nearer the real one than the gap without."], "structure": {"cell": {"a": 4.436, "c": 6.346}, "sites": [["Cd", "1a", 0, 0, 0], ["Zn", "1c", 0.5, 0.5, 0.5], ["Te", "2g", 0, 0.5, 0.2705]], "relaxed_in": "r²SCAN+rVV10", "starting_structure": "an ordered model of a disordered alloy, made by putting other elements into a structure from the Materials Project or the Crystallography Open Database and relaxing it with the learned potential PET-OMat"}, "values": {"drift_mobility_300K_cm2_per_V_s": 160, "drift_mobility_by_axis_300K_cm2_per_V_s": {"a": 180, "c": 120}, "weighted_mobility_300K_cm2_per_V_s": 38, "diffusion_coefficient_300K_cm2_per_s": 4.1, "momentum_relaxation_time_300K_fs": 45, "acoustic_branches_share_of_resistance_to_nearest_5_percent": 5, "conductivity_mass_300K_in_electron_masses": 0.49, "conductivity_mass_by_axis_300K_in_electron_masses": {"a": 0.45, "c": 0.59}, "density_of_states_mass_of_all_valleys_300K_in_electron_masses": 0.38, "effective_density_of_states_300K_1e19_per_cm3": 0.6, "modelled_seebeck_coefficient_at_1e18_per_cm3_300K_microvolt_per_K": 380, "modelled_highest_power_factor_300K_microwatt_per_cm_K2": 9.9, "electronic_permittivity": 7.3, "static_permittivity": 10.1, "highest_phonon_energy_meV": 24}, "ground_state": {"method": "r²SCAN+rVV10", "program": "our DFT code", "energy_above_hull_meV_per_atom": 12, "magnetic_order": "none"}, "notes_on_the_results": {"notes": ["The holes lie in one valley at Γ.", "The permittivities are PBEsol's, with its gap widened by 1.00 eV, as much as HSE06 widens it between PBEsol's edges. 1/ε∞ − 1/ε₀, together with the polar phonons' energy, sets how strongly those of long wavelength scatter. At shorter wavelengths the scattering keeps more of PBEsol's own screening.", "The Seebeck coefficient and the power factor are from a model with these carriers alone, in which the conductivity is a power of the energy, fitted to the Boltzmann equation's solution. The power factor is the highest within the doping that the model covers, at about 2 × 10¹⁹ per cm³. The power factor is still rising there, but the model covers no higher doping. The model leaves out scattering by dopants, screening by their carriers, and phonon drag. In our tests on 19 samples of seven crystals, within the doping that it covers, the model gave 0.3 to 1.4 times the measured Seebeck coefficients, and typically 0.8 times. It gave 1.2 to 6 times four measured power factors. With a third as many wavevectors the power factor is 24% higher. On that mesh the mobility changes the other way, so the difference comes from the model's fitted exponent or the density-of-states mass.", "With PBEsol's own bands (conductivity mass 0.48 mₑ) and electronic permittivity (9.0), the mobility would be about 1.3 times as high. With a third as many wavevectors for the carriers, the mobility is 6% lower. That is for the mean. The coarser mesh gives 160 in the basal plane and 140 along c.", "The remaining notes are on the crystal's structure and ground state.", "Another structure of this formula, one from the Materials Project in space group I-42d, lies 8 meV per atom below the crystal."]}, "run_times": {"this_property": ["ABINIT, PBEsol search for band valleys with its ground state (4 atoms, bands with spin–orbit coupling): 12 min on 32 vCPUs (AMD EPYC).", "ABINIT, PBEsol DFPT electron–phonon coupling with its ground state and iterative Boltzmann mobilities (4 atoms, 48-point q-mesh, k-meshes up to 52×52×44 near the band edge, bands with spin–orbit coupling): 2.1 h on 60 vCPUs (Intel Xeon)."]}}